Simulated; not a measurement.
{"material": "amorphous B₆₃Ca₃₇ oxynitride with 24% N", "nominal_atomic_percent": {"B": 28.98, "Ca": 17.02, "N": 12.96, "O": 41.04}, "how_its_cells_were_made": "The learned potential PET-MAD-S 1.6 cooled 6 melts of about 100 atoms (starting temperature 2500 to 3100 K) at 68 to 86 K/ps, with its pressure corrected to DFT's, to 45% of their starting temperature, and then to 300 K in a few ps. VASP, in r²SCAN+rVV10 without spin, then relaxed each glass's atoms and volume at 0 K. Springs kept the hot anions from pairing. So fast a quench leaves more disorder than a real glass has, and the composition may really crystallise or unmix.", "caution": "Some of these results are doubtful; see the notes after them.", "cell": "Number 3 of 6. One cell's values scatter about the glass's.", "atoms_in_the_cell": {"B": 29, "Ca": 17, "N": 13, "O": 41}, "structure": {"method": "A learned potential's quench, last relaxed in r²SCAN+rVV10 by our DFT code.", "cubic_cell_side_angstrom": 10.655, "positions_angstrom": {"B": [[0.07, 10.58, 9.83], [5.11, 6.48, 0.76], [8.4, 8.97, 9.76], [0.81, 8.81, 1.34], [7.95, 5.9, 4.98], [4.52, 0.33, 2.4], [10.55, 1.51, 4.89], [2.63, 2.21, 2.05], [0.28, 6.59, 2.26], [4.72, 3.24, 5.3], [0.52, 4.87, 7.25], [6.55, 0.2, 6.91], [4.66, 4.78, 9.61], [1.6, 2.22, 10.46], [5.99, 2.52, 9.59], [7.03, 0.4, 9.11], [6.89, 5.85, 9.63], [2.66, 8.74, 5.76], [1.4, 1.07, 8.36], [5.04, 1.92, 3.37], [8.25, 8.33, 4.2], [1.99, 7.91, 10.09], [6.64, 4.22, 6.19], [6.47, 4.23, 3.71], [8.77, 5.03, 7.06], [5.11, 8.84, 6.37], [7.95, 3.73, 10.43], [1.24, 0.13, 1.29], [7.84, 2.2, 1.59]], "Ca": [[6.68, 9.58, 1.38], [3.61, 8.03, 2.49], [10.54, 3.1, 2.0], [9.67, 6.55, 9.57], [1.99, 5.26, 0.39], [3.31, 3.35, 7.74], [7.58, 8.01, 7.03], [3.74, 10.39, 8.55], [10.46, 9.96, 6.84], [4.96, 3.79, 1.47], [2.53, 0.73, 4.92], [7.95, 0.49, 4.31], [1.92, 4.34, 4.46], [7.92, 6.55, 1.79], [2.67, 6.93, 7.73], [0.52, 8.65, 4.13], [9.11, 2.39, 7.81]], "N": [[2.24, 1.67, 9.3], [5.35, 3.77, 6.43], [10.61, 0.69, 8.76], [3.76, 1.55, 2.69], [4.9, 3.37, 9.69], [5.58, 5.79, 10.23], [7.07, 4.8, 4.9], [3.74, 8.9, 6.66], [9.93, 4.75, 7.82], [0.38, 10.0, 0.36], [5.43, 3.17, 3.94], [1.71, 4.93, 6.72], [1.71, 1.47, 1.17]], "O": [[1.84, 0.64, 7.14], [1.4, 8.36, 6.24], [2.78, 9.03, 4.41], [6.55, 2.07, 1.28], [8.13, 6.89, 4.03], [2.5, 3.56, 2.18], [6.76, 4.69, 2.49], [7.37, 2.92, 9.48], [8.89, 8.86, 5.3], [2.89, 8.6, 9.42], [1.44, 9.84, 2.27], [7.57, 10.16, 9.98], [8.63, 1.65, 2.54], [4.44, 9.95, 1.61], [7.7, 4.16, 7.13], [5.86, 1.1, 9.41], [7.35, 6.49, 8.59], [1.89, 7.98, 0.85], [0.91, 3.37, 10.52], [7.57, 0.59, 7.86], [3.96, 5.98, 1.35], [3.46, 5.22, 9.14], [5.64, 0.64, 3.28], [6.35, 0.81, 5.8], [9.1, 8.78, 8.62], [5.79, 7.48, 1.4], [7.86, 9.06, 3.16], [8.7, 6.08, 6.14], [10.36, 5.63, 1.49], [10.5, 7.96, 2.0], [7.92, 5.1, 10.37], [8.64, 3.14, 0.77], [1.18, 6.96, 9.52], [8.34, 8.12, 0.13], [3.43, 2.76, 5.35], [5.89, 9.71, 7.39], [9.5, 1.64, 5.77], [0.55, 2.54, 4.24], [0.33, 0.2, 4.7], [5.88, 8.1, 5.6], [1.17, 6.39, 3.26]]}}, "density": {"method": "The volume that VASP's r²SCAN+rVV10 gave after the learned potential's quench.", "known_error": "It was 4% from the measured density (root mean square) in 45 oxide glasses and dense films.", "g_per_cm3": 2.52}, "thermal_conductivity": {"method": "Calculated by the harmonic theory of Allen and Feldman, in r²SCAN+rVV10 without spin, by our plane-wave PAW DFT code. That relaxed the cell's atoms again at its volume, to 0.003 eV/Å, and found its force constants by perturbation theory, at 500 eV and Γ. They were interpolated to 4×4×4 wavevectors, with the long-ranged forces of the Born charges. A mode's diffusivity sums its couplings to the others by the heat flux, and we gave that sum's delta function a Gaussian's standard deviation of 1.5 meV, which is four spacings of the lower half of the modes. The modes have Bose–Einstein statistics, and the structure is frozen at every temperature. Anharmonicity, the long free paths of sound waves, any electrons' heat and a film's interfaces are left out.", "known_error": "It usually reads low, and it failed its check on films. For about 55 bulk oxide glasses at room temperature, it gave a median 0.8 of the measured value, and 0.65 to 1.1 for eight in ten. About a quarter of those were measured as diffusivities, which we multiplied by our own heat capacities. For 19 oxide and nitride films the median was 0.8 too, but that range was 0.5 to 1.6, and it predicted the changes between one laboratory's films no better than assuming none. In–Zn and In–Ga–Zn oxides read 0.45 to 0.75, and no oxide of Hf or Zr could be checked. Other temperatures are nearly unchecked, and the cold values can be much lower still, as Si₃N₄'s was at 100 K.", "at_300_k_w_per_m_k": 0.686, "along_x_y_and_z_at_300_k_w_per_m_k": [0.622, 0.72, 0.715], "by_temperature_w_per_m_k": {"100 K": 0.411, "150 K": 0.537, "200 K": 0.609, "250 K": 0.654, "300 K": 0.686, "400 K": 0.729, "500 K": 0.757, "600 K": 0.777}}, "dielectric_response": {"method": "Perturbation theory in r²SCAN+rVV10 by our DFT code, on a shifted 2×2×2 mesh, with the ions' part from the harmonic modes at Γ. One soft mode can dominate that part in a cell.", "known_error": "These weren't themselves checked against measurements. In 356 oxide cells both constants were a median 2% above those of a method in VASP, whose static constant erred by about 25% against measured oxides. That one was 1.6 to 1.8 times too high for five of nine films with much La or Zr, and only 0.4 to 0.6 of the four highest measured constants, those of Nb₂O₅, SrTa₂O₆, LaLuO₃ and a bismuth borate.", "electronic_dielectric_constant": 2.91, "static_dielectric_constant": 7.9, "mean_born_charges_e": {"B": 2.02, "Ca": 2.38, "N": -1.99, "O": -1.78}}, "notes_on_the_results": {"caution": ["In this cell, as last relaxed in r²SCAN+rVV10 by our DFT code, boron has only two neighbours within 2 Å at 2 of 29 sites. The learned potential's fast quench often leaves such atoms, which a real glass needn't have. In r²SCAN+rVV10, cells with them typically have a harmonic mode at 1,800 to 2,100 cm⁻¹, which cells without them lack."]}, "run_times": ["r²SCAN+rVV10 relaxation, perturbation theory with a field and Allen–Feldman sums in our DFT code (100 atoms): 387 s on 16 vCPUs (AMD EPYC)."]}